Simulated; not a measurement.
{"formula": "CsCuZnTe2", "space_group": "Cmme", "property": "effective masses", "method": {"name": "r²SCAN+rVV10 without spin–orbit coupling or phonons, as the bare bands' conductivity masses, averaged over each edge's carriers at 300 K", "program": "The DFT code and BoltzTraP2 26.3.1", "known_error": "In our tests against HSE06 with spin–orbit coupling, r²SCAN's mean masses were 8% off for the electrons of 12 semiconductors and 13% off for the holes of nine, which were mostly too light."}, "notes": ["A carrier's mass is the harmonic mean over directions.", "The distance to the next band is the least at one k-point, among the states within 0.1 eV of the edge.", "Spin–orbit coupling on its heavy atoms can change the masses markedly.", "Coordinates of k are in the reciprocal axes of the conventional cell.", "The remaining notes are on the crystal's structure and ground state.", "r²SCAN+rVV10 puts Cu's and Ag's filled d levels too high, so such a compound's gap is typically 0.6 to 1.1 eV too narrow, and can close.", "With spin–orbit coupling a gap in r²SCAN+rVV10 is usually too narrow, so it needn't be nearer the real one than the gap without."], "caution": "Some of these results are doubtful; see the notes after them.", "values": {"electron_mass_mₑ": 0.41, "electron_masses_by_direction_mₑ": {"along c": 0.25, "along a": 0.29, "along b": 36}, "electron_density_of_states_mass_mₑ": 0.95, "effective_density_of_conduction_states_at_300_K_per_cm3": 2.3e+19, "conduction_bottom_at": "Γ", "distance_to_the_next_conduction_band_eV": 0.3, "hole_mass_mₑ": 0.97, "hole_masses_by_direction_mₑ": {"along b": 0.59, "along c": 1.2, "along a": 1.7}, "hole_density_of_states_mass_mₑ": 0.96, "effective_density_of_valence_states_at_300_K_per_cm3": 2.4e+19, "valence_top_at": "zone-boundary point k = (0, 0, 0.5)", "distance_to_the_next_valence_band_eV": 0.05}, "structure": {"cell": {"a": 6.516, "b": 14.808, "c": 6.698}, "sites": [["Cs", "4g", 0, 0.25, 0.2341], ["Cu", "4c", 0, 0, 0], ["Zn", "4b", 0.25, 0, 0.5], ["Te", "8m", 0, 0.1042, 0.7198]], "relaxed_in": "r²SCAN+rVV10", "starting_structure": "a calculated one from the Alexandria database"}, "ground_state": {"method": "r²SCAN+rVV10", "program": "dft", "energy_above_hull_meV_per_atom": 78, "magnetic_order": "none"}, "notes_on_the_results": {"notes": ["HSE06 puts the conduction bottom at zone-boundary point k = (0, 1, 0), so the electrons' masses may differ from these."]}, "run_times": {"this_property": ["r²SCAN+rVV10 single point with band energies (10 atoms, 36 k-points, bands at 40 k-points): 27 s on 4 vCPUs (Intel Xeon).", "r²SCAN+rVV10 single point with band energies, 5 runs (10 atoms, 36 k-points): from 12 s (bands at 256 k-points) to 38 s (bands at 320 k-points) on 16 vCPUs (Intel Xeon), summing to 2.2 min.", "BoltzTraP2, band interpolation and Boltzmann transport (10 atoms, 5 bands, 730 irreducible k-points): 23 s on 4 vCPUs (AMD EPYC).", "Together these used 38 vCPU-minutes."]}}